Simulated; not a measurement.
{"formula": "NbVO5", "space_group": "Pnma", "property": "surface energy and band edges", "of": {"face": "(1 0 1)", "termination": "O, with 2 O at 0.41 Å and V at 1.36 Å beneath it as cut"}, "method": {"name": "r²SCAN on a slab, with HSE06 for the band edges that are marked so", "program": "dft", "known_error": "In our tests on ten faces, ionisation energies were on average 0.4 eV off in HSE06 and 0.8 in r²SCAN, and up to 1.1 and 1.7 too low (MgO), and seven faces' affinities 0.3 and 0.4 eV off on average, and up to 0.9 and 1.2; the surface energy is untested."}, "notes": ["The band edges are the crystal's own, and leave out the face's states in the gap.", "The cut isn't flat, but goes round some atoms.", "The cut breaks 7.8 Nb–O (1.99 to 2.06 Å) bonds per nm², for the two new faces together.", "The slab is bare and stoichiometric. A learned potential (PET-OMat) chose its cut and starting positions, from which r²SCAN relaxed it, with its middle held. A reconstruction may have been missed.", "The remaining notes are on the crystal's structure and ground state.", "In our tests on thirteen oxides of pentavalent V, the gap in r²SCAN was from 13% narrower than the measured one to 30% wider, and more often wider."], "caution": "Some of these results are doubtful; see the notes after them.", "values": {"surface_energy_J_per_m2": 0.87, "ionisation_energy_eV": 9.39, "electron_affinity_eV": 7.05, "ionisation_energy_hse06_eV": 10.18, "electron_affinity_hse06_eV": 6.91, "gap_at_face_eV": 0.48, "filled_surface_states_above_valence_top_eV": 1.85, "tensile_surface_stress_averaged_over_directions_N_per_m": 0.6, "outer_atoms_move_out_from_slab_middle_A": {"O": 0.09}}, "structure": {"cell": {"a": 11.902, "b": 5.557, "c": 6.981}, "sites": [["Nb", "4c", 0.0588, 0.25, 0.1564], ["V", "4c", 0.346, 0.25, 0.9706], ["O", "4a", 0, 0, 0], ["O", "4c", 0.2045, 0.25, 0.0285], ["O", "4c", 0.4233, 0.25, 0.1776], ["O", "8d", 0.1237, 0.5011, 0.3426]], "relaxed_in": "r²SCAN", "starting_structure": "a calculated one from the Materials Cloud three-dimensional crystals database, as copied in the data set Massive Atomic Diversity", "slab": {"atoms": 84, "thickness_A": 18.1, "surface_cell": {"a": 5.56, "b": 13.8, "gamma": 90.0}}}, "ground_state": {"method": "r²SCAN", "program": "dft", "energy_above_hull_meV_per_atom": 0, "magnetic_order": "none"}, "notes_on_the_results": {"notes": ["The surface stress isn't converged with thickness: a thinner slab gives 1.0 N/m.", "Another cut of this face gives 0.77 J/m²."]}, "run_times": {"this_property": ["The learned potential PET-OMat, first guess at the structure, which DFT may not use (28 atoms): 9 s on 4 vCPUs (Intel Xeon).", "The learned potential PET-OMat, screening and relaxations of candidate slabs, 3 runs (at most 128 atoms): from 2.9 min (1 face) to 18 min (13 faces) on 16 vCPUs, summing to 28 min.", "r²SCAN relaxation in a fixed cell, 8 runs (cell with vacuum): from 35 s (28 atoms, 9 k-points, 6 steps) to 43 min (140 atoms, 4 k-points, 14 steps) on 16 vCPUs, summing to 1.7 h.", "r²SCAN single point, 6 runs: from 13 s (28 atoms, 36 k-points) to 1.9 min (56 atoms, 3 k-points, cell with vacuum) on 4 vCPUs (AMD EPYC), summing to 4.1 min.", "r²SCAN single point, 10 runs: from 15 s (28 atoms, 108 k-points) to 6.2 min (140 atoms, 6 k-points, cell with vacuum) on 16 vCPUs (AMD EPYC), summing to 18 min.", "r²SCAN single point with band energies, 4 runs (cell with vacuum): from 1.8 min (56 atoms, 12 k-points, bands at 22 k-points) to 24 min (140 atoms, 6 k-points, bands at 14 k-points) on 16 vCPUs (AMD EPYC), summing to 36 min.", "r²SCAN single point with band energies, 2 runs (28 atoms, bands at 1 k-point): 13 s (18 k-points) and 15 s (24 k-points) on 4 vCPUs (AMD EPYC).", "HSE06 single point with band energies (28 atoms, 24 k-points, bands at 1 k-point): 2.1 min on 16 vCPUs (AMD EPYC).", "HSE06 single point, 3 runs (cell with vacuum): from 3.4 min (28 atoms, 6 k-points) to 2.1 h (56 atoms, 6 k-points) on 16 vCPUs (AMD EPYC), summing to 2.5 h.", "HSE06 single point (84 atoms, 4 k-points, cell with vacuum): 2.2 h on 32 vCPUs (AMD EPYC).", "Together these used 160 vCPU-hours.", "These runs were for 4 cuts of its faces together."]}}